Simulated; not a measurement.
{"formula": "PuOs2", "space_group": "P6_3/mmc", "property": "magnetic ground state among collinear orders", "method": {"name": "r²SCAN", "program": "dft", "known_error": "On compounds of Ce, Yb and the actinides in our tests, it told rightly whether a magnet has a net moment or is an antiferromagnet in 29 of 41, and gave moments to 30 of 43 that have no magnetic order."}, "notes": ["The moments are spins alone, and a site's is that within a sphere whose radius is about 0.4 of its atom's shortest bond.", "A label such as Os1 counts that element's sites, in the structure's order.", "The values with spin–orbit coupling rest on a further run, with no atom moved and the spins started along c. All the others leave it out.", "The polarisation is averaged over about 0.1 eV.", "A partly filled 5f shell has several states in r²SCAN, and a calculation can end in one that is up to 0.1 eV per atom above the lowest, with another gap and another ranking of the magnetic orders. In our tests, r²SCAN's volumes for metals with moments on plutonium ran from 6% too small to 10% too large.", "The moments on plutonium are the spins alone, without the orbital moment, which opposes the spin and is usually as large or larger. The real moments on plutonium, and their order, may be quite different, and in many such metals they vanish. With five 5f electrons plutonium's real moment is about 1 μB at most, and with six it is zero, so a larger spin here doesn't mean a larger real moment.", "The fillings of the 5f orbitals in these states weren't compared, so some of the difference between them may not be a coupling of the spins.", "DFT can miss strong correlation in the 5f bands of plutonium, so the real states at the Fermi level may be quite different.", "r²SCAN can give a metal moments that are too large, or that the real one lacks, and can choose the wrong order."], "caution": "Some of these results are doubtful; see the notes after them.", "values": {"magnetic_order": "ferrimagnetic", "kind_of_order_is_decided_in_this_method": true, "net_moment_μB_per_formula_unit": 4.07, "magnetisation_T": 0.88, "site_moments_μB": {"Pu": 4.65, "Os1": -0.32, "Os2": -0.5}, "spin_polarisation_at_fermi_level_percent": 27, "with_spin_orbit": {"sizes_of_spin_moments_μB": {"Pu": 4.35, "Os": {"from": 0.27, "to": 0.43}}, "net_spin_moment_μB_per_formula_unit": 3.88}, "without_it_on_the_same_k_points": {"sizes_of_spin_moments_μB": {"Pu": 4.65, "Os": {"from": 0.31, "to": 0.5}}, "net_spin_moment_μB_per_formula_unit": 4.07}, "list_of_orders": [{"order": "parallel spins on Pu with Os2 opposed", "energy_meV_per_magnetic_atom": 0}, {"order": "spins opposed in none of the Pu–Pu pairs at 3.18 Å, all at 3.30 Å and all at 6.27 Å", "energy_meV_per_magnetic_atom": 35}, {"order": "spins opposed in all of the Pu–Pu pairs at 3.18 Å, all at 3.30 Å and all at 6.27 Å", "energy_meV_per_magnetic_atom": 83}, {"order": "spins opposed in all of the Pu–Pu pairs at 3.18 Å, 1/3 at 3.30 Å and all at 6.27 Å", "energy_meV_per_magnetic_atom": 86}]}, "structure": {"cell": {"a": 5.329, "c": 8.773}, "sites": [["Pu", "4f", "1/3", "2/3", 0.0688], ["Os", "2a", 0, 0, 0], ["Os", "6h", 0.8295, 0.659, 0.25]], "relaxed_in": "r²SCAN", "starting_structure": "a calculated one from the Materials Project"}, "ground_state": {"method": "r²SCAN", "program": "dft", "energy_above_hull_meV_per_atom": 0}, "notes_on_the_results": {"notes": ["By their coarse meshes of k-points, the list's energies can be several meV off.", "This is the lowest state found from ten collinear starts. The list's distances and energies, per Pu, are from rougher runs with fewer k-points, on the structure relaxed from parallel spins. With the two compared states relaxed and with the full k-points, the best other state whose large spins aren't parallel lies 37 meV per Pu higher. The list leaves out further states, from +89 up."]}}